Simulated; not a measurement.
{"formula": "AuAsTe", "space_group": "P-1", "property": "plasma frequency and Fermi velocity", "method": {"name": "r²SCAN+rVV10", "program": "The DFT code and BoltzTraP2 26.3.1", "known_error": "In our tests on 28 metals, its plasma frequencies missed the measured ones by 13% in the median and were mostly too high, most of all in the magnets Fe and FeSn, at 1.7 and 2.6 times the measured."}, "notes": ["BoltzTraP2 interpolated the bands from 2071 irreducible k-points. The sums over the Fermi surface are at 300 K, without spin–orbit coupling. The plasma frequency is Drude's, unscreened. All electrons are taken to have one mean free path λ, which isn't calculated. Correlations that make electrons heavier are left out."], "values": {"plasma_frequency_eV": 3.99, "rms_fermi_velocity_1e5_m_per_s": 6.85, "resistivity_times_mean_free_path_1e-16_ohm_m2": 22.9, "lowest_plasma_frequency_eV": 1.9, "highest_plasma_frequency_eV": 5.7, "resistivity_times_mean_free_path_along_best_axis_1e-16_ohm_m2": 11.8, "resistivity_times_mean_free_path_along_worst_axis_1e-16_ohm_m2": 79.7}, "structure": {"cell": {"a": 4.057, "b": 6.185, "c": 6.547, "alpha": 104.95, "beta": 97.78, "gamma": 100.66}, "sites": [["Au", "2i", 0.0514, 0.2216, 0.4491], ["As", "2i", 0.5222, 0.9259, 0.7998], ["Te", "2i", 0.3632, 0.6552, 0.252]], "relaxed_in": "r²SCAN+rVV10", "starting_structure": "a calculated one from the Alexandria database"}, "ground_state": {"method": "r²SCAN+rVV10", "program": "dft", "energy_above_hull_meV_per_atom": 70, "magnetic_order": "none"}, "notes_on_the_results": {"notes": ["The plasma frequency is 5.70 eV at 19° from [10−1], 3.40 at 21° from [101] and 1.90 at 12° from b, with a root mean square of 3.99. On their own k-mesh, these sums have 0.33 states per eV and atom at the Fermi level.", "The resistivity times λ is 11.8 × 10⁻¹⁶ Ω m² at 19° from [10−1], 29.8 at 24° from [101] and 79.7 at 13° from b, with a harmonic mean of 22.9."]}, "run_times": {"this_property": ["r²SCAN+rVV10 single point with band energies, 6 runs (6 atoms, 300 k-points): from 9 s (bands at 254 k-points) to 29 s (bands at 1,035 k-points) on 16 vCPUs, summing to 1.7 min.", "BoltzTraP2, band interpolation and Boltzmann transport, 3 runs (6 atoms, 3 bands): from 6 s (254 irreducible k-points) to 20 s (2,071 irreducible k-points) on 4 vCPUs (AMD EPYC), summing to 32 s.", "Together these used 29 vCPU-minutes."]}}